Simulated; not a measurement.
{"formula": "Na2Tl3RuO6", "space_group": "C2/m", "property": "relaxed structure and formation energy", "method": {"name": "r²SCAN", "program": "our DFT code", "known_error": "On oxides and halides in our tests, it missed measured formation enthalpies by 0.07 eV per atom and volumes by 1% on average. Its competing phases and elements may have used any of our builds. Put on one zero, their energies agreed within 0.13 meV per atom in nine of ten, but about one magnetic run in fifty ended in another state."}, "notes": ["A learned potential took the relaxation's first steps, and DFT finished it. No distortion of lower symmetry was looked for, except any that an order of spins or orbitals brings, so the crystal may be unstable against one.", "The values with spin–orbit coupling rest on a further run, with no atom moved and the spins started along c. All the others leave it out. In our tests on six compounds, our DFT code and VASP differed by 0.01 eV per atom on average in the coupling's effect on the formation energy.", "The hull is built from a list of measured and predicted phases of these elements, in the same method. Most of those were relaxed by a learned potential and then loosely by DFT, which in a few left the potential's cell as it was.", "In our tests the cohesive energies of 22 transition metals missed by 0.4 eV per atom on average, and a compound carries its elements' errors in proportion.", "Without spin–orbit coupling, which lowers free atoms of Tl, Pb, Bi and Po, the cohesive energy is too high.", "The states at the Fermi level are averaged over about 0.1 eV.", "A label such as Tl1 counts that element's sites, in the structure's order.", "The formation energy is relative to bcc Na, hcp Tl, hcp Ru and O₂ molecules.", "Our list of phases has no other structure of this formula, so none was compared.", "Without a U, r²SCAN can turn an insulating oxide or halide with moments into a metal.", "The magnetic orders were compared without spin–orbit coupling, which is strong on Ru, and can change which is lowest.", "r²SCAN can give a metal moments that are too large, or that the real one lacks, and can choose the wrong order."], "values": {"formation_energy_eV_per_atom": -1.084, "energy_above_hull_meV_per_atom": 85, "cohesive_energy_eV_per_atom": 3.73, "band_gap_eV": 0.0, "states_at_fermi_level_per_eV_per_atom": 0.16, "unenhanced_sommerfeld_coefficient_mJ_per_K2_per_mol_of_atoms": 0.38, "density_g_per_cm3": 8.22, "volume_Å3_per_atom": 14.41, "magnetic_order": "ferromagnetic", "kind_of_order_is_decided_in_this_method": true, "net_moment_μB_per_formula_unit": 1.25, "formation_energy_with_spin_orbit_eV_per_atom": -1.054, "band_gap_with_spin_orbit_eV": 0.0, "states_at_fermi_level_with_spin_orbit_per_eV_per_atom": 0.16, "dimensions_of_bonding": 3, "is_polar": false, "nearest_neighbours_Å": {"Ru–O": 1.93, "Na–O": 2.37, "Tl–O": 2.43}, "neighbours": {"Na": "6 O (2 at 2.37, 2 at 2.52 and 2 at 2.59 Å)", "Tl1": "6 O (4 at 2.43 and 2 at 2.80 Å)", "Tl2": "6 O (2 at 2.47, 2 at 2.53 and 2 at 2.97 Å)", "Ru": "6 O (4 at 1.93 and 2 at 1.98 Å) [RuO₆ octahedron]", "O1": "1 Ru at 1.98 Å, 3 Tl (2 at 2.47 and 1 at 2.80 Å) and 2 Na at 2.52 Å", "O2": "1 Ru at 1.93 Å, 2 Na at 2.37 and 2.59 Å and 3 Tl (1 at 2.43, 1 at 2.53 and 1 at 2.97 Å)"}, "shortest_distances_of_other_pairs_Å": {"Tl–Tl": 3.37, "Na–Ru": 3.38, "Na–Na": 3.4, "Tl–Ru": 3.43, "Na–Tl": 3.43}, "lowest_mixture_of_other_formulas": [{"formula": "Na3RuO4", "space_group": "C2/m", "share_of_atoms": 0.381, "formation_energy_eV_per_atom": -1.598, "structure_is_from": "the Materials Project"}, {"formula": "Tl4O3", "space_group": "P2_1/m", "share_of_atoms": 0.333, "formation_energy_eV_per_atom": -0.727, "structure_is_from": "the Materials Project"}, {"formula": "Tl3Ru3O10", "space_group": "I4_1/amd", "share_of_atoms": 0.191, "formation_energy_eV_per_atom": -1.059, "structure_is_by_analogy": true}, {"formula": "NaTlO2", "space_group": "R-3m", "share_of_atoms": 0.095, "formation_energy_eV_per_atom": -1.212, "structure_is_from": "the Materials Project"}], "energy_above_that_mixture_meV_per_atom": 85}, "structure": {"cell": {"a": 5.791, "b": 10.554, "c": 5.976, "beta": 108.79}, "sites": [["Na", "4g", 0, 0.166, 0], ["Tl", "2c", 0, 0, 0.5], ["Tl", "4h", 0, 0.3313, 0.5], ["Ru", "2b", 0, 0.5, 0], ["O", "4i", 0.3033, 0, 0.2174], ["O", "8j", 0.2111, 0.3732, 0.1964]], "relaxed_in": "r²SCAN", "before_relaxation": {"source": "a calculated one from the Alexandria database", "space_group": "C2/m", "cell": {"a": 5.942, "b": 10.538, "c": 6.089, "beta": 107.48}, "sites": [["Na", "4g", 0, 0.1667, 0], ["Tl", "2c", 0, 0, 0.5], ["Tl", "4h", 0, 0.3337, 0.5], ["Ru", "2b", 0, 0.5, 0], ["O", "4i", 0.3024, 0, 0.2155], ["O", "8j", 0.2008, 0.3709, 0.1908]]}}, "notes_on_the_results": {"notes": ["Through its 6 O, Na shares edges with 3 Na, 6 Tl and 3 Ru, and corners with 6 Tl. Through its 6 O, each Tl shares edges with 4 Na, 6 Tl and 2 Ru, and corners with 4 Na and 2 Ru. Through its 6 O, Ru shares edges with 6 Na and 6 Tl, and corners with 6 Tl."]}, "run_times": {"relaxation_and_ground_state": ["The learned potential PET-MAD, first guess at the structure, which DFT may not use (12 atoms): 11 s on 4 vCPUs (AMD EPYC).", "Our DFT code, r²SCAN single point, 2 runs (12 atoms): 5 s (180 k-points, light settings) and 7 s (60 k-points, spin-polarised) on 4 vCPUs (AMD EPYC).", "Our DFT code, r²SCAN single point, 14 runs (spin-polarised): from 4 s (12 atoms, 192 k-points, light settings) to 63 s (48 atoms, 48 k-points, light settings) on 16 vCPUs, summing to 5.5 min.", "Our DFT code, r²SCAN relaxation, 3 runs (spin-polarised): from 24 s (24 atoms, 126 k-points, 9 steps) to 2.3 min (48 atoms, 60 k-points, 10 steps) on 16 vCPUs, summing to 3.9 min.", "Our DFT code, r²SCAN single point with band energies (12 atoms, 576 k-points, bands at 408 k-points, spin-polarised): 44 s on 16 vCPUs (Intel Xeon).", "Our DFT code, r²SCAN single point with density of states (12 atoms, 5×5×5 k-mesh, 10×10×10 k-mesh for the density of states, spin-polarised): 12 s on 16 vCPUs (AMD EPYC).", "Our DFT code, r²SCAN+SOC single point with density of states (12 atoms, 5×5×5 k-mesh, 10×10×10 k-mesh for the density of states): 90 s on 16 vCPUs (Intel Xeon).", "Together these used 3.2 vCPU-hours."]}}